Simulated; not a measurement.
{"formula": "GaAlAsP", "space_group": "R3m", "property": "second-order optical susceptibility", "method": {"name": "r²SCAN perturbation theory to third order, for the electrons at low frequency with the ions held", "program": "The DFT code, with our own scripts for the figures over directions", "known_error": "In our tests on 17 crystals with gaps over 1.5 eV in r²SCAN, a main entry was typically 15% from the one measured with infrared light and at worst 3 times it, in NaNO₂, and small entries were far rougher."}, "notes": ["The response has local fields but no excitons, and keeps r²SCAN's own gap, which is about 1.7 eV on its k-mesh, though a mesh can miss the band edges.", "d is half of χ⁽²⁾, in Voigt's notation with x along a and z along c. Symmetry, and Kleinman's at low frequency, gives the entries that aren't listed, and all change sign in the inverted crystal.", "A powder's d is Kurtz and Perry's root mean square over orientations, which ignores phase matching. The largest d is a size, without its sign.", "The remaining notes are on the crystal's structure and ground state.", "The gap in r²SCAN is typically 20 to 30% too narrow, by our tests."], "structure": {"cell": {"a": 3.937, "c": 19.294}, "sites": [["Ga", "3a", 0, 0, 0], ["Al", "3a", 0, 0, 0.4957], ["As", "3a", 0, 0, 0.8729], ["P", "3a", 0, 0, 0.3728]], "relaxed_in": "r²SCAN", "starting_structure": "a calculated one from the Alexandria database"}, "values": {"powder_d_pm_per_V": 35.4, "largest_d_with_pump_and_harmonic_polarised_alike_pm_per_V": 51.7, "light_polarised_for_that_d": "at θ = 69° from z and φ = −30° from x", "d_pm_per_V": {"d33": -35.7, "d22": 35.0, "d31": 26.5}, "refractive_indices_for_light_polarised": {"across c": 2.99, "along c": 3.001}, "miller_ratio_pm_per_V": 0.07}, "ground_state": {"method": "r²SCAN", "program": "dft", "energy_above_hull_meV_per_atom": 32, "magnetic_order": "none"}, "notes_on_the_results": {"notes": ["Miller's ratio is the powder's d over the cube of the mean linear susceptibility. The run bounds its own numerical error at 0.02 pm/V in an entry of d."]}, "run_times": {"this_property": ["r²SCAN DFPT Raman tensors and χ⁽²⁾ with their ground state (4 atoms, 6×6×6 k-mesh, 15×15×15 k-mesh for the density and further k-points of its own for the field's response): 2.5 min on 16 vCPUs (AMD EPYC)."]}}